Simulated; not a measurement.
{"formula": "LiTiSi2O6", "space_group": "C2/c", "property": "magnetic ground state among collinear orders", "method": {"name": "r²SCAN+U (U = 1.4 eV on Ti)", "program": "dft", "known_error": "On oxides and halides with a U in our tests, it told rightly whether a magnet has a net moment or is an antiferromagnet in 158 of 184, missed measured ordered moments by 0.3 μB on average, and gave an order to 10 of 11 that really have none. Its competing phases and elements may have used one too. Put on one zero, their energies agreed within 0.13 meV per atom in nine of ten, but about one magnetic run in fifty ended in another state."}, "notes": ["The moments are spins alone, and a site's is that within a sphere whose radius is about 0.4 of its atom's shortest bond.", "The measured crystal that matches it was made under high pressure, and may be only metastable at normal pressure.", "A U can give moments to a compound with one d electron that really has none, as it does the metal SrVO₃, and VO₂, whose ions really pair."], "caution": "Some of these results are doubtful; see the notes after them.", "structure": {"cell": {"a": 9.617, "b": 8.879, "c": 5.335, "beta": 109.93}, "sites": [["Li", "4e", 0, 0.2503, 0.25], ["Ti", "4e", 0, 0.5987, 0.25], ["Si", "8f", 0.1992, 0.088, 0.7266], ["O", "8f", 0.1193, 0.4159, 0.1586], ["O", "8f", 0.1255, 0.2513, 0.6558], ["O", "8f", 0.1433, -0.0079, 0.4498]], "relaxed_in": "r²SCAN+U (U = 1.4 eV on Ti)", "starting_structure": "a measured one from the Crystallography Open Database"}, "values": {"magnetic_order": "ferromagnetic", "kind_of_order_is_decided_in_this_method": false, "net_moment_μB_per_formula_unit": 1.0, "magnetisation_T": 0.11, "site_moments_μB": {"Ti": 0.71}, "list_of_orders": [{"order": "parallel spins", "energy_meV_per_magnetic_atom": 0}, {"order": "spins opposed in none of the Ti–Ti pairs at 3.19 Å and half at 5.36 Å", "energy_meV_per_magnetic_atom": 0.1}, {"order": "spins opposed in none of the Ti–Ti pairs at 3.19 Å and all at 5.36 Å", "energy_meV_per_magnetic_atom": 0.3}, {"order": "spins opposed in half of the Ti–Ti pairs at 3.19 Å and half at 5.36 Å", "energy_meV_per_magnetic_atom": 0.5}, {"order": "spins opposed in all of the Ti–Ti pairs at 3.19 Å and all at 5.36 Å", "energy_meV_per_magnetic_atom": 1.0}]}, "ground_state": {"method": "r²SCAN+U", "program": "dft", "energy_above_hull_meV_per_atom": 0}, "notes_on_the_results": {"notes": ["By their coarse meshes of k-points, the list's energies can be several meV off.", "The magnetic order is undecided, since the lowest states are too close to rank with confidence. One of them has opposed spins and no net moment, and the values are for another.", "This is the lowest state found from 11 collinear starts. The list's distances and energies, per Ti, are from rougher runs with fewer k-points, on the structure relaxed from parallel spins. With the full k-points, and relaxed only where that promised a gain, the best other state lies 0.1 meV per Ti higher. In the rougher runs, an opposed order at +1.0 meV per Ti has a gap in r²SCAN+U that is 0.18 eV wider than parallel spins'. The list leaves out further states, from +0.5 up.", "The electrons with a U may settle in several states, and this is the lowest that a search found in this cell."]}}